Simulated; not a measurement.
{"series": "Interstitial H, in a stack of amorphous ZrO₂ between TiN(001) electrodes with 5.2 more O per nm², by its depth", "what_changes": "its depth", "about": "These values are gathered from the members' own records, and the series may have further members that aren't given here. A pair of members is compared in the methods that have both. The methods disagree on it if two put it in opposite orders, each by more than any stated margin, and it's otherwise too close to tell if one is within that margin. Signs are counted likewise. A percentage is null where the mean size is within the margin. Agreement between methods doesn't show that they're right.", "quantities": [{"quantity": "the formation energy at the electrode's Fermi level, with atoms from their elements, in eV", "methods_and_checks": ["Plane-wave PAW DFT, with waves that fade out about a cutoff of 510 eV and end at 561, a shifted 2×2×1 k-mesh and 0.2 eV of Gaussian smearing, extrapolated to none. The meta-GGA r²SCAN relaxed all the atoms, and so did the screened hybrid HSE06 for a defect that was put over 3.5 Å into the oxide. The other values, with the meta-GGA LAK's and the GGA PBEsol's, are single points on r²SCAN's structures. Each functional's last run had a search for lower electronic states, and a free spin unless a note says otherwise. A hybrid gives the oxide the widest gap of these, and is the least suited to the metal. Against 10 measured barriers for electrons, in stacks with stoichiometric interfaces, HSE06 was 1.34 eV off on average (42% of their size), mostly too low. That failed our check, as it did no better between like cases than predicting no change. Against 8 measured barriers for electrons, in stacks with oxidised interfaces, HSE06 was 0.80 eV off on average (25% of their size), mostly too low. That failed our check, as it did no better between like cases than predicting no change. A defect's shift of the barrier had the measured sign in 9 of 9 cases in HSE06, as a median over sites, though 7 of those medians were under 0.1 eV. No formation energy or size of a shift was checked. The members also differ in their sites' own bonding. The cell is neutral, so any charge on the defect comes from the electrodes, whose Fermi level sets it. Every value is for this cell's 8.6 × 10¹³ defects per cm², with no correction to a lone defect. Inside the oxide that density favours smaller charges, lowers a positive defect's levels and raises a negative one's. No value has vibrations or temperature."], "members": [{"member": "2.7 Å inside the electrode from interface 1", "note": "The defect's forces on r²SCAN's structure reach 0.6 eV/Å in PBEsol, so a relaxation of its own would lower that energy.", "HSE06": 2.41, "LAK": 2.55, "r²SCAN": 2.38, "PBEsol": 2.03}, {"member": "2.0 Å from the electrode's outer plane at interface 1", "note": "The defect's forces on r²SCAN's structure reach 0.7 eV/Å in PBEsol, so a relaxation of its own would lower that energy.", "HSE06": -0.02, "LAK": 0.2, "r²SCAN": 0.05, "PBEsol": -0.29}, {"member": "8.1 Å from the electrode's outer plane at interface 1, in the amorphous ZrO₂", "note": "Its charge state is +1 in HSE06, LAK and r²SCAN. In HSE06 and r²SCAN the bonding also changed over 5 Å from the defect (Zr162–O198 and Zr140–O268), which is particular to this model, and the bands' shifts include that dipole.", "HSE06": -0.01, "LAK": 0.16, "r²SCAN": 0.02}], "agreement": {"margin": 0.05, "all methods": {"on_each_member's_sign": {"agree": 1, "disagree": 1, "too_close_to_tell": 1}, "on_each_pair's_order": {"agree": 2, "disagree": 0, "too_close_to_tell": 1}}, "LAK against HSE06": {"on_each_member's_sign": {"agree": 1, "disagree": 0, "too_close_to_tell": 2}, "on_each_pair's_order": {"agree": 2, "disagree": 0, "too_close_to_tell": 1}, "mean_difference": 0.177, "mean_absolute_difference_as_percent_of_the_mean_size": 21.7, "mean_absolute_difference_in_changes_between_members_as_percent_of_their_mean_size": 3.3}, "r²SCAN against HSE06": {"on_each_member's_sign": {"agree": 1, "disagree": 0, "too_close_to_tell": 2}, "on_each_pair's_order": {"agree": 2, "disagree": 0, "too_close_to_tell": 1}, "mean_difference": 0.0233, "mean_absolute_difference_as_percent_of_the_mean_size": 5.3, "mean_absolute_difference_in_changes_between_members_as_percent_of_their_mean_size": 4.1}, "PBEsol against HSE06": {"on_each_member's_sign": {"agree": 1, "disagree": 0, "too_close_to_tell": 1}, "on_each_pair's_order": {"agree": 1, "disagree": 0}, "mean_difference": -0.325, "mean_absolute_difference_as_percent_of_the_mean_size": 26.7, "mean_absolute_difference_in_changes_between_members_as_percent_of_their_mean_size": 4.5}}}, {"quantity": "the shift of the electron barrier at the nearer interface, in eV", "methods_and_checks": ["Plane-wave PAW DFT, with waves that fade out about a cutoff of 510 eV and end at 561, a shifted 2×2×1 k-mesh and 0.2 eV of Gaussian smearing, extrapolated to none. The meta-GGA r²SCAN relaxed all the atoms, and so did the screened hybrid HSE06 for a defect that was put over 3.5 Å into the oxide. The other values, with the meta-GGA LAK's and the GGA PBEsol's, are single points on r²SCAN's structures. Each functional's last run had a search for lower electronic states, and a free spin unless a note says otherwise. A hybrid gives the oxide the widest gap of these, and is the least suited to the metal. Against 10 measured barriers for electrons, in stacks with stoichiometric interfaces, HSE06 was 1.34 eV off on average (42% of their size), mostly too low. That failed our check, as it did no better between like cases than predicting no change. Against 8 measured barriers for electrons, in stacks with oxidised interfaces, HSE06 was 0.80 eV off on average (25% of their size), mostly too low. That failed our check, as it did no better between like cases than predicting no change. A defect's shift of the barrier had the measured sign in 9 of 9 cases in HSE06, as a median over sites, though 7 of those medians were under 0.1 eV. No formation energy or size of a shift was checked. The members also differ in their sites' own bonding. The cell is neutral, so any charge on the defect comes from the electrodes, whose Fermi level sets it. Every value is for this cell's 8.6 × 10¹³ defects per cm², with no correction to a lone defect. Inside the oxide that density favours smaller charges, lowers a positive defect's levels and raises a negative one's. No value has vibrations or temperature."], "members": [{"member": "2.7 Å inside the electrode from interface 1", "note": "The defect's forces on r²SCAN's structure reach 0.6 eV/Å in PBEsol, so a relaxation of its own would lower that energy.", "HSE06": -0.05, "LAK": -0.04, "r²SCAN": -0.04, "PBEsol": -0.04}, {"member": "2.0 Å from the electrode's outer plane at interface 1", "note": "The defect's forces on r²SCAN's structure reach 0.7 eV/Å in PBEsol, so a relaxation of its own would lower that energy.", "HSE06": -0.12, "LAK": -0.11, "r²SCAN": -0.1, "PBEsol": -0.09}], "agreement": {"margin": 0.02, "all methods": {"on_each_member's_sign": {"agree": 2, "disagree": 0}, "on_each_pair's_order": {"agree": 1, "disagree": 0}}, "LAK against HSE06": {"on_each_member's_sign": {"agree": 2, "disagree": 0}, "on_each_pair's_order": {"agree": 1, "disagree": 0}, "mean_difference": 0.01, "mean_absolute_difference_as_percent_of_the_mean_size": 11.8, "mean_absolute_difference_in_changes_between_members_as_percent_of_their_mean_size": 0.0}, "r²SCAN against HSE06": {"on_each_member's_sign": {"agree": 2, "disagree": 0}, "on_each_pair's_order": {"agree": 1, "disagree": 0}, "mean_difference": 0.015, "mean_absolute_difference_as_percent_of_the_mean_size": 17.6, "mean_absolute_difference_in_changes_between_members_as_percent_of_their_mean_size": 14.3}, "PBEsol against HSE06": {"on_each_member's_sign": {"agree": 2, "disagree": 0}, "on_each_pair's_order": {"agree": 1, "disagree": 0}, "mean_difference": 0.02, "mean_absolute_difference_as_percent_of_the_mean_size": 23.5, "mean_absolute_difference_in_changes_between_members_as_percent_of_their_mean_size": 28.6}}}]}